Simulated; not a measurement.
{"formula": "P15H", "space_group": "P-1", "property": "relaxed structure and formation energy", "method": {"name": "r²SCAN+rVV10", "program": "dft", "known_error": "On molecular and organic crystals with hydrogen in our tests, none with a Hubbard U, it put 14 formation energies 0.1 eV per atom below their measured enthalpies, and made volumes 5% too small, on average. Its competing phases and elements may have used any of our builds. Put on one zero, their energies agreed within 0.13 meV per atom in nine of ten, but about one magnetic run in fifty ended in another state."}, "notes": ["The hull is built from a list of measured and predicted phases of these elements, in the same method. Most of those were relaxed by a learned potential and then loosely by DFT, which in a few left the potential's cell as it was.", "A label such as P1 counts that element's sites, in the structure's order.", "The formation energy is relative to black P (measured enthalpies usually start from red P or else from white P, which lies higher) and H₂ molecules.", "Our list of phases has no other structure of this formula, so none was compared.", "The gap in r²SCAN+rVV10 is typically 20 to 30% too narrow, by our tests."], "values": {"formation_energy_eV_per_atom": -0.005, "energy_above_hull_meV_per_atom": 0, "cohesive_energy_eV_per_atom": 3.48, "band_gap_eV": 1.59, "gap_is_direct": false, "least_direct_gap_eV": 1.87, "density_g_per_cm3": 2.35, "volume_Å3_per_atom": 20.59, "magnetic_order": "none", "dimensions_of_bonding": 1, "is_polar": false, "nearest_neighbours_Å": {"P–H": 1.43, "P–P": 2.18}, "neighbours": {"P1, P2, P3, P6, P8, P9, P10, P12, P13 and P15": "3 P at 2.18 to 2.27 Å", "P4, P7, P11 and P14": "3 P at 2.20 to 2.30 Å", "P5": "1 H at 1.43 Å and 2 P at 2.20 and 2.21 Å (P–P–P 99°)", "H": "1 P at 1.43 Å"}, "lowest_mixture_of_other_formulas": [{"formula": "P", "share_of_atoms": 0.917}, {"formula": "PH3", "space_group": "Pnma", "share_of_atoms": 0.083, "formation_energy_eV_per_atom": -0.027, "structure_is_from": "our own calculations"}], "energy_above_that_mixture_meV_per_atom": -3}, "structure": {"cell": {"a": 7.032, "b": 9.065, "c": 11.281, "alpha": 100.23, "beta": 99.96, "gamma": 106.58}, "sites": [["P", "2i", 0.0099, 0.3248, 0.4031], ["P", "2i", 0.0487, 0.5043, 0.8508], ["P", "2i", 0.0343, 0.9303, 0.656], ["P", "2i", 0.0893, 0.7235, 0.2877], ["P", "2i", 0.1145, 0.9567, 0.8579], ["P", "2i", 0.2277, 0.6344, 0.7396], ["P", "2i", 0.2261, 0.4153, 0.1516], ["P", "2i", 0.2559, 0.7996, 0.1489], ["P", "2i", 0.2995, 0.4279, 0.3548], ["P", "2i", 0.325, 0.0085, 0.5987], ["P", "2i", 0.3287, 0.6769, 0.4296], ["P", "2i", 0.3773, 0.868, 0.8706], ["P", "2i", 0.396, 0.2666, 0.644], ["P", "2i", 0.4598, 0.65, 0.1531], ["P", "2i", 0.4456, 0.0375, 0.2592], ["H", "2i", 0.2275, 0.1222, 0.8924]], "relaxed_in": "r²SCAN+rVV10", "before_relaxation": {"source": "a guess, made by putting other elements into another crystal's structure, and relaxing or resizing it with learned potentials", "space_group": "P-1", "cell": {"a": 7.349, "b": 9.282, "c": 11.624, "alpha": 101.2, "beta": 97.08, "gamma": 109.37}, "sites": [["P", "2i", 0.0135, 0.3133, 0.3908], ["P", "2i", 0.038, 0.5055, 0.8423], ["P", "2i", 0.0431, 0.939, 0.6775], ["P", "2i", 0.1062, 0.7176, 0.2973], ["P", "2i", 0.1291, 0.9584, 0.8698], ["P", "2i", 0.2127, 0.6402, 0.7331], ["P", "2i", 0.2186, 0.4166, 0.1438], ["P", "2i", 0.2649, 0.8018, 0.1599], ["P", "2i", 0.2928, 0.4212, 0.338], ["P", "2i", 0.3175, 0.0156, 0.6085], ["P", "2i", 0.3354, 0.6677, 0.421], ["P", "2i", 0.3731, 0.8698, 0.8626], ["P", "2i", 0.4031, 0.2717, 0.6603], ["P", "2i", 0.4489, 0.6522, 0.1465], ["P", "2i", 0.4616, 0.0346, 0.2694], ["H", "2i", 0.2431, 0.1233, 0.9058]]}}, "notes_on_the_results": {"notes": ["DFT reaches this structure both by itself and after a learned potential has taken the relaxation's first steps. No distortion of lower symmetry was looked for, except any that an order of spins or orbitals brings, so the crystal may be unstable against one.", "The strongest bonds, judged by their lengths, form chains, and the shortest contact between those is P–P at 3.26 Å.", "The relaxed crystal is itself among the listed phases, one built by analogy with a form of AgP₁₅.", "No moments survive from a start with parallel spins.", "The band gap is indirect, from a point near k = (0.08, 0.19, −0.07) to the zone-boundary point k = (0.5, −0.5, 0). The least direct gap lies at a point near k = (0, 0.06, −0.35). Here k is in the reciprocal axes of the conventional cell."]}, "run_times": {"relaxation_and_ground_state": ["The learned potential PET-MAD, first guess at the structure, which DFT may not use (32 atoms): 14 s on 4 vCPUs (AMD EPYC).", "r²SCAN+rVV10 single point, 2 runs (32 atoms, 18 k-points, spin-polarised): 15 to 22 s each on 16 vCPUs (Intel Xeon).", "r²SCAN+rVV10 relaxation, 5 runs (32 atoms): from 14 s (12 k-points, 5 steps) to 45 s (72 k-points, 2 steps) on 16 vCPUs (Intel Xeon), summing to 2.1 min.", "r²SCAN+rVV10 single point with band energies, 4 runs (32 atoms, 18 k-points): from 16 s (bands at 30 k-points) to 44 s (bands at 77 k-points) on 16 vCPUs (Intel Xeon), summing to 1.7 min.", "Together these used 71 vCPU-minutes."]}}